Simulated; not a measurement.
{"material": "amorphous SiO₂/largely crystalline HfO₂ with an oxide layer of 75% Tb and 25% Y", "family": "dipole layers between amorphous silica and largely crystalline hafnia", "design": {"dopant": "Tb", "codopant": "Y", "share": 25}, "added_cations_1e14_per_cm2": {"Tb": 5.44, "Y": 1.81}, "method": "Learned potentials made this structure. NEP89 quenched the two films, and PET-MAD relaxed them, and then, with every mass set to 25 u, melted the middle of the stack at 5000 K, held it at 3200 K for 4.5 ps, cooled it to 1400 K in 9 ps and then to 100 K, and relaxed it. r²SCAN in our DFT code at 500 eV (PAW, Γ point, dipole correction) then relaxed it for up to 12 steps, towards 0.12 eV/Å. Atoms tagged 0 stayed where the potentials put them, and those tagged 2 moved as one body. The undoped stacks' and crystalline oxides' values were calculated beforehand in our DFT code, with the same PAW files. A threshold shift is the vacuum step of a blank, which is the same stack with a layer of HfO₂, less this stack's. The learned potential is poor for open 4f shells, so it melted Y in place of Tb, and only the DFT relaxation tells the two apart. There Tb is trivalent, with its 4f electrons held in the core, so their levels are left out of the gap.", "check_against_measurements": "This method missed its check: for six elements, differences between mean shifts were 0.32 V off, where 0.25 was allowed and predicting no change gives 0.44. That supports a large change's direction, and not its size. The other quantities are unchecked. No measured shift was compared for Tb. Measured with Y alone, in other stacks: −0.14 V for 0.1 nm of its oxide, and −0.22 V for 0.7 nm (Zheng et al., IEEE Transactions on Electron Devices, 2022).", "limits": "There is no silicon channel, gate metal or fixed charge, and the layer was put at the interface by hand. The potentials have no explicit long-range electrostatics. PET-MAD's energies favour large dipoles more than r²SCAN's do, so it probably exaggerates differences between layers. The slab's free faces can set its gap. The melt's height is fixed by an assumed volume for each oxide, which the added thickness mostly repeats.", "note": "This is one small glass. Its step scatters from glass to glass by 0.6 to 1.2 V, depending on the layer, so only the mean of many is a prediction. A state's shares are as our DFT code divides it among the atoms, and another division would give other shares.", "caution": "Some of these results are doubtful; see the notes after them.", "zero_of_the_shifts": "The blank only adds HfO₂ to HfO₂, which should shift nothing, yet its vacuum step lies 0.26 ± 0.05 V from that of the stack with no layer, for an unknown cause. So the zero of these shifts is unsure by about that much, and those from the blank were mostly more negative than the measured ones.", "threshold_shift_of_all_cells_V": {"mean": -0.45, "standard_error": 0.07, "cells": 126, "mean_from_the_stack_with_no_layer": -0.193}, "r2SCAN": {"vacuum_step_hafnia_less_silica_eV": -0.839, "slab_gap_eV": 3.854, "highest_filled_state_shares": {"Si": 0.01, "O": 0.95, "Hf": 0.01, "Tb": 0.03, "Y": 0.01}, "lowest_empty_state_shares": {"Si": 0.0, "O": 0.46, "Hf": 0.53, "Tb": 0.0, "Y": 0.0}, "threshold_shift_V": -0.701, "largest_force_left_eV_per_angstrom": 0.107, "dopants": {"Tb": {"effective_coordination_number": 5.1, "oxygen_bond_angstrom": 2.275, "share_of_its_oxygens_on_Si": 0.24, "share_of_its_oxygens_on_Hf": 0.67}, "Y": {"effective_coordination_number": 5.27, "oxygen_bond_angstrom": 2.257, "share_of_its_oxygens_on_Si": 0.42, "share_of_its_oxygens_on_Hf": 0.42}}, "Si_O_Si_bridges": 44, "oxygens_on_one_Si": 8, "O_O_bonds": 0}, "structure_from_the_learned_potentials": {"cell_angstrom": [10.5, 10.5, 30.0], "elements": "Si O Si O O O O Si Si Si O Si Si O O O O O Si O O O Si Si O O Si O O Si Si O Si O O O O O Si O O Si O O O O O Si Si O O O O Si Si O O O O O O Si Si O O O O Si O Si O O O Hf Hf O Hf Hf O Hf Hf O O O O O O O O O Hf Hf Hf O O O O O O O Hf Hf Hf Hf O O O O Hf O O O Hf O O Hf O O O O O Hf O O O O O Hf O O O O Hf O Hf Hf Hf Hf O O O O O Hf Tb Y O O O Tb O O Y Tb O Tb O O O Tb O O O Tb", "tags": "11111001000011011001110101010110000100111000010100101100000111001011101122211121121121111122211112121112121211111212221211212212111211111211122111111111111111111111", "positions_angstrom": [[6.152, 6.098, 9.843], [1.049, 9.876, 12.171], [3.311, 4.084, 12.416], [4.752, 3.361, 12.844], [7.422, 0.29, 10.35], [4.228, 0.771, 6.315], [3.615, 0.023, 8.67], [0.257, 6.625, 10.4], [8.544, 1.323, 6.431], [1.654, 8.799, 6.935], [7.317, 7.693, 6.412], [6.32, 3.353, 6.467], [7.505, 5.867, 12.594], [7.921, 3.412, 10.038], [10.498, 6.438, 8.856], [7.15, 6.364, 11.079], [10.013, 5.302, 10.996], [3.289, 8.769, 6.766], [4.272, 9.977, 7.285], [6.477, 9.308, 12.467], [2.171, 3.016, 11.964], [8.29, 6.926, 13.507], [1.027, 1.058, 6.146], [6.339, 3.121, 9.554], [3.034, 5.487, 8.332], [5.472, 2.192, 10.613], [7.544, 6.204, 7.055], [9.935, 10.436, 10.008], [8.376, 9.32, 8.295], [5.348, 1.928, 12.251], [9.074, 3.947, 11.111], [3.107, 3.1, 7.441], [0.102, 6.146, 7.276], [7.594, 2.522, 5.882], [7.888, 10.376, 6.015], [2.879, 5.014, 13.686], [9.104, 5.886, 6.748], [1.35, 9.315, 8.477], [3.82, 0.181, 14.377], [10.199, 2.749, 11.143], [1.922, 6.738, 10.566], [2.081, 4.222, 7.976], [1.308, 1.248, 7.752], [0.946, 4.78, 6.969], [2.177, 1.953, 5.368], [3.901, 1.935, 18.157], [8.712, 1.345, 8.075], [7.409, 10.481, 11.986], [7.343, 9.203, 7.015], [6.665, 4.953, 6.474], [6.855, 1.412, 12.631], [1.139, 9.95, 5.888], [4.299, 0.884, 12.964], [3.29, 6.014, 9.898], [8.544, 0.18, 9.199], [5.803, 9.532, 7.407], [6.145, 2.661, 7.946], [0.892, 7.412, 6.627], [7.179, 6.339, 8.634], [10.116, 7.968, 11.008], [1.453, 3.685, 9.402], [1.275, 2.635, 10.65], [2.012, 0.276, 8.863], [4.918, 3.121, 5.63], [3.561, 4.96, 11.095], [10.025, 1.533, 5.786], [1.798, 1.16, 10.205], [10.224, 9.564, 11.353], [5.659, 4.571, 9.658], [3.613, 2.255, 6.141], [4.691, 6.889, 9.862], [9.002, 10.123, 12.388], [2.083, 9.52, 22.783], [9.089, 7.848, 23.913], [0.35, 5.412, 22.305], [3.572, 0.884, 21.373], [9.108, 2.499, 21.745], [0.699, 9.532, 18.178], [9.099, 4.422, 22.81], [0.069, 2.819, 18.818], [5.789, 7.865, 20.14], [7.34, 6.603, 24.041], [3.967, 3.47, 21.17], [7.45, 0.978, 21.55], [5.588, 1.456, 23.487], [0.425, 8.772, 20.083], [9.043, 9.895, 18.487], [7.588, 8.872, 20.432], [0.652, 1.082, 17.944], [3.613, 3.259, 15.841], [3.83, 0.121, 23.32], [7.332, 0.12, 23.332], [5.587, 7.857, 23.907], [2.723, 10.232, 17.949], [7.407, 6.202, 20.354], [3.529, 5.795, 20.263], [8.986, 7.016, 18.172], [3.842, 9.043, 24.623], [7.79, 8.862, 15.546], [9.09, 1.452, 23.503], [4.079, 0.182, 19.487], [2.445, 1.59, 16.767], [5.638, 2.134, 16.899], [3.85, 5.415, 22.303], [1.813, 7.786, 18.156], [2.089, 1.456, 23.485], [0.336, 6.162, 20.377], [2.078, 6.95, 22.106], [8.567, 10.343, 16.54], [3.749, 8.63, 20.172], [10.392, 9.298, 16.346], [5.583, 3.918, 18.028], [2.009, 2.53, 21.674], [5.6, 4.429, 22.8], [1.153, 3.18, 16.854], [0.329, 0.118, 23.33], [5.58, 6.949, 22.101], [3.84, 6.601, 24.044], [2.043, 3.006, 19.547], [0.335, 9.038, 24.632], [5.587, 6.879, 18.487], [7.497, 0.324, 19.568], [7.329, 9.041, 24.632], [5.694, 1.538, 19.893], [2.099, 4.426, 22.802], [0.34, 6.598, 24.05], [7.358, 3.535, 21.265], [7.355, 5.413, 22.303], [0.224, 3.591, 21.082], [9.034, 1.849, 19.751], [6.71, 2.973, 15.514], [5.589, 9.521, 22.771], [3.747, 4.063, 19.016], [5.732, 9.681, 19.02], [2.062, 4.752, 15.792], [9.179, 7.582, 20.041], [5.706, 2.512, 21.7], [2.086, 7.852, 23.912], [9.138, 3.846, 17.872], [7.767, 5.414, 15.93], [0.425, 1.17, 21.577], [9.093, 6.945, 22.105], [9.083, 9.516, 22.786], [2.017, 7.366, 20.09], [9.015, 3.562, 15.72], [5.5, 4.742, 15.012], [0.105, 5.067, 15.271], [7.163, 1.001, 17.542], [2.262, 0.615, 14.878], [6.272, 8.03, 14.203], [5.141, 6.774, 15.631], [6.03, 5.85, 13.268], [0.262, 10.232, 14.191], [9.465, 7.049, 15.487], [8.222, 4.356, 12.475], [2.356, 7.437, 13.632], [2.963, 5.243, 17.641], [4.63, 0.704, 15.717], [0.446, 8.057, 14.097], [3.798, 7.35, 17.177], [2.368, 6.732, 15.604], [3.877, 9.059, 14.196], [9.363, 1.194, 15.311], [7.415, 5.442, 18.13]]}, "structure_after_r2SCAN": {"cell_angstrom": [10.5, 10.5, 30.0], "elements": "Si O Si O O O O Si Si Si O Si Si O O O O O Si O O O Si Si O O Si O O Si Si O Si O O O O O Si O O Si O O O O O Si Si O O O O Si Si O O O O O O Si Si O O O O Si O Si O O O Hf Hf O Hf Hf O Hf Hf O O O O O O O O O Hf Hf Hf O O O O O O O Hf Hf Hf Hf O O O O Hf O O O Hf O O Hf O O O O O Hf O O O O O Hf O O O O Hf O Hf Hf Hf Hf O O O O O Hf Tb Y O O O Tb O O Y Tb O Tb O O O Tb O O O Tb", "tags": "11111001000011011001110101010110000100111000010100101100000111001011101122211121121121111122211112121112121211111212221211212212111211111211122111111111111111111111", "positions_angstrom": [[6.14, 6.069, 9.825], [1.024, 9.815, 12.078], [3.276, 4.017, 12.358], [4.683, 3.26, 12.799], [7.397, 0.299, 10.308], [4.228, 0.771, 6.315], [3.615, 0.023, 8.67], [0.236, 6.577, 10.402], [8.544, 1.323, 6.431], [1.654, 8.799, 6.935], [7.317, 7.693, 6.412], [6.32, 3.353, 6.467], [7.455, 5.744, 12.556], [7.899, 3.398, 10.013], [10.498, 6.438, 8.856], [7.165, 6.264, 11.041], [10.005, 5.244, 10.98], [3.289, 8.769, 6.766], [4.272, 9.977, 7.285], [6.398, 9.225, 12.306], [2.098, 2.989, 11.942], [8.202, 6.848, 13.425], [1.027, 1.058, 6.146], [6.322, 3.109, 9.539], [3.034, 5.487, 8.332], [5.446, 2.17, 10.564], [7.544, 6.204, 7.055], [9.933, 10.422, 9.979], [8.376, 9.32, 8.295], [5.291, 1.844, 12.18], [9.057, 3.896, 11.084], [3.107, 3.1, 7.441], [0.102, 6.146, 7.276], [7.594, 2.522, 5.882], [7.888, 10.376, 6.015], [2.829, 4.959, 13.593], [9.104, 5.886, 6.748], [1.35, 9.315, 8.477], [3.71, 0.077, 14.181], [10.162, 2.688, 11.093], [1.905, 6.684, 10.6], [2.081, 4.222, 7.976], [1.308, 1.248, 7.752], [0.946, 4.78, 6.969], [2.177, 1.953, 5.368], [3.756, 1.769, 17.917], [8.712, 1.345, 8.075], [7.35, 10.41, 11.92], [7.343, 9.203, 7.015], [6.665, 4.953, 6.474], [6.785, 1.321, 12.596], [1.139, 9.95, 5.888], [4.204, 0.783, 12.777], [3.284, 5.987, 9.9], [8.544, 0.18, 9.199], [5.803, 9.532, 7.407], [6.145, 2.661, 7.946], [0.892, 7.412, 6.627], [7.179, 6.339, 8.634], [10.058, 7.916, 10.955], [1.434, 3.67, 9.382], [1.237, 2.61, 10.615], [2.012, 0.276, 8.863], [4.918, 3.121, 5.63], [3.554, 4.875, 11.032], [10.025, 1.533, 5.786], [1.79, 1.145, 10.2], [10.186, 9.503, 11.294], [5.636, 4.556, 9.606], [3.613, 2.255, 6.141], [4.682, 6.866, 9.875], [8.942, 10.043, 12.313], [1.923, 9.337, 22.478], [8.929, 7.666, 23.608], [0.19, 5.229, 21.999], [3.412, 0.703, 21.064], [8.946, 2.323, 21.45], [0.544, 9.394, 17.971], [8.938, 4.239, 22.505], [-0.103, 2.685, 18.541], [5.623, 7.684, 19.839], [7.179, 6.42, 23.736], [3.812, 3.294, 20.858], [7.283, 0.823, 21.263], [5.427, 1.273, 23.182], [0.284, 8.595, 19.865], [8.905, 9.699, 18.28], [7.407, 8.704, 20.178], [0.512, 0.938, 17.716], [3.41, 3.128, 15.658], [3.67, -0.062, 23.015], [7.171, -0.063, 23.026], [5.426, 7.674, 23.601], [2.585, 10.048, 17.655], [7.25, 6.051, 20.065], [3.396, 5.631, 19.984], [8.863, 6.864, 17.892], [3.681, 8.86, 24.318], [7.624, 8.746, 15.393], [8.929, 1.269, 23.198], [3.933, 0.001, 19.189], [2.284, 1.494, 16.547], [5.526, 1.968, 16.692], [3.689, 5.232, 21.998], [1.573, 7.632, 17.888], [1.928, 1.273, 23.18], [0.166, 5.969, 20.07], [1.918, 6.767, 21.801], [8.442, 10.213, 16.331], [3.58, 8.437, 19.828], [10.254, 9.171, 16.132], [5.41, 3.796, 17.722], [1.853, 2.352, 21.374], [5.44, 4.246, 22.495], [0.961, 3.06, 16.614], [0.168, -0.065, 23.025], [5.42, 6.766, 21.795], [3.679, 6.418, 23.738], [1.884, 2.873, 19.24], [0.175, 8.855, 24.326], [5.445, 6.73, 18.178], [7.34, 0.144, 19.31], [7.168, 8.858, 24.326], [5.551, 1.366, 19.591], [1.938, 4.243, 22.496], [0.18, 6.415, 23.745], [7.194, 3.369, 20.947], [7.194, 5.23, 21.998], [0.065, 3.41, 20.777], [8.87, 1.682, 19.463], [6.553, 2.815, 15.298], [5.428, 9.338, 22.466], [3.587, 3.914, 18.73], [5.58, 9.501, 18.711], [1.896, 4.666, 15.609], [9.016, 7.446, 19.762], [5.55, 2.337, 21.406], [1.925, 7.669, 23.606], [8.959, 3.686, 17.587], [7.555, 5.282, 15.687], [0.265, 0.996, 21.275], [8.932, 6.762, 21.8], [8.923, 9.333, 22.48], [1.841, 7.152, 19.788], [8.848, 3.424, 15.411], [5.354, 4.642, 14.92], [-0.046, 4.953, 15.032], [7.05, 0.847, 17.318], [2.165, 0.528, 14.672], [6.144, 7.906, 14.036], [4.881, 6.692, 15.37], [5.958, 5.69, 13.148], [0.171, 10.134, 14.07], [9.394, 6.945, 15.36], [8.225, 4.255, 12.47], [2.252, 7.354, 13.459], [2.807, 5.168, 17.421], [4.549, 0.57, 15.497], [0.312, 7.969, 13.894], [3.62, 7.361, 16.948], [2.117, 6.661, 15.445], [3.757, 8.963, 14.011], [9.228, 1.068, 15.104], [7.272, 5.256, 17.886]]}, "notes_on_the_results": {"known_limit": "Where our DFT code holds a lanthanide's 4f shell in the core, it uses pslibrary's PAW files with an added f projector. That projector was set by agreement with VASP, so a repeat in VASP isn't wholly independent. "}, "run_times": ["melt and quench of 2 cells with the learned potential PET-MAD, 64 runs (164 atoms): 2,499 to 4,549 s each on 4 vCPUs (AMD EPYC, Intel Xeon).", "r²SCAN relaxation in our DFT code, 127 runs (164 atoms): 147 to 1,082 s each on 16 vCPUs (AMD EPYC, Intel Xeon).", "HSE06 single point in our DFT code, 4 runs (164 atoms): 562 to 1,181 s each on 16 vCPUs (AMD EPYC, Intel Xeon)."]}